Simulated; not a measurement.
{"formula": "Ca2InBiN", "space_group": "P4/mmm", "property": "electric field gradients and quadrupole couplings", "method": {"name": "r²SCAN", "program": "dft", "known_error": "In our tests on 74 crystals, 83 quadrupole couplings of various elements lay typically 10% from the measured ones, and within 25% four times in five, though small ones can be far off."}, "notes": ["The gradients are for atoms at rest. Vzz is the tensor's principal value of largest size. A coupling is the size of eQVzz/h, for the isotope's tabulated quadrupole moment Q (Stone, IAEA, INDC(NDS)-0833, 2021, and for Bi arXiv:2503.19488). The gradients are calculated with harder PAW data than usual, which can change the gradients at elements other than Bi by about a tenth.", "Spin–orbit coupling is left out, which can move the gradients at and beside In and Bi. In our tests it moved some heavy elements' by next to nothing, and Bi's in Bi₂Se₃ by over half."], "caution": "Some of these results are doubtful; see the notes after them.", "structure": {"cell": {"a": 4.934, "c": 4.683}, "sites": [["Ca", "2e", 0, 0.5, 0.5], ["In", "1a", 0, 0, 0], ["Bi", "1c", 0.5, 0.5, 0], ["N", "1b", 0, 0, 0.5]], "relaxed_in": "r²SCAN", "starting_structure": "a calculated one from the Alexandria database"}, "values": {"sites": {"Ca": {"Vzz_1e21_V_per_m2": -7.54, "asymmetry": 0.01, "isotope": "43Ca", "quadrupole_coupling_size_MHz": 7.44, "highest_NQR_line_MHz": 1.59}, "In": {"Vzz_1e21_V_per_m2": -15.7, "asymmetry": 0.0, "isotope": "115In", "quadrupole_coupling_size_MHz": 293, "highest_NQR_line_MHz": 48.8}, "Bi": {"Vzz_1e21_V_per_m2": -39.2, "asymmetry": 0.0, "Vzz_axis": "along c", "isotope": "209Bi", "quadrupole_coupling_size_MHz": 400, "highest_NQR_line_MHz": 66.7}, "N": {"Vzz_1e21_V_per_m2": 8.49, "asymmetry": 0.0, "isotope": "14N", "quadrupole_coupling_size_MHz": 4.2, "highest_NQR_line_MHz": 3.15}}}, "ground_state": {"method": "r²SCAN", "program": "dft", "energy_above_hull_meV_per_atom": 90, "magnetic_order": "none"}, "notes_on_the_results": {"notes": ["By Löwdin's projections, Bi's p orbital along the axis of Vzz holds 1.43 electrons, and the two across it 1.22 each on average. These counts move charge from anions to cations, so they compare only between sites with like neighbours, and to about 0.03 electron. In our tests such counts followed large changes of a gradient, but not always those of about 10%.", "At Ca, In and N, a coarser mesh of k-points may change the gradient by up to a quarter, or by 0.04 × 10²¹ V/m² where it is small."]}, "run_times": {"this_property": ["r²SCAN single point with electric field gradients, 2 runs (5 atoms, 800 eV cutoff): 32 s (1,620 k-points) and 70 s (3,528 k-points) on 4 vCPUs (AMD EPYC).", "r²SCAN single point (5 atoms, 768 k-points): 11 s on 4 vCPUs (AMD EPYC).", "Together these used 7.5 vCPU-minutes."]}}